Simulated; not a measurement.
{"formula": "CsLiSO4", "space_group": "Pnma", "property": "relaxed structure and ground state", "method": {"name": "HSEsol", "program": "dft", "in_general": "The crystal is relaxed with density functional theory in a plane-wave PAW code, using HSEsol, a hybrid of PBEsol with a quarter of exact exchange at short range, with spin. DFT starts from a learned potential's guess (PET-MAD or PET-OMat) where that lies near the starting structure, and from the starting structure too where the guess goes far. A few collinear magnetic orders are tried wherever a moment survives, and the relaxation keeps the starting symmetry unless such an order lowers it. All this is at 0 K, for perfectly ordered crystals, without zero-point energy, spin–orbit coupling, a Hubbard U or long-range dispersion forces. Here r²SCAN relaxes each crystal first and searches its magnetic orders. HSEsol then relaxes it again on a coarser k-mesh, and its energy is corrected to the usual mesh by the change that r²SCAN shows between the two. In HSE06, where we tested it, that leaves an error of about 2 meV per atom in an insulator, and up to 20 in a metal. Where both functionals give a crystal no moments and a gap of over 0.15 eV, and r²SCAN shows that the coarser mesh displaces its structure, that is corrected in the same way.", "caveats": ["HSEsol keeps HSE06's screening length, which HSE06's authors chose partly by its agreement with 13 solids' measured band gaps, and this crystal may have been among them."]}, "structure": {"cell": {"a": 8.629, "b": 5.413, "c": 9.498}, "sites": [["Cs", "4c", 0.0069, 0.25, 0.2147], ["Li", "4c", 0.3237, 0.25, 0.9145], ["S", "4c", 0.2115, 0.25, 0.5775], ["O", "4c", 0.0423, 0.25, 0.582], ["O", "4c", 0.2741, 0.25, 0.721], ["O", "8d", 0.2322, 0.5291, 0.0029]], "relaxed_in": "HSEsol", "starting_structure": "a measured one from the Crystallography Open Database", "before_relaxation": {"space_group": "Pnma", "cell": {"a": 8.82, "b": 5.456, "c": 9.456}, "sites": [["Cs", "4c", 0.0015, 0.25, 0.2157], ["Li", "4c", 0.331, 0.25, 0.916], ["S", "4c", 0.204, 0.25, 0.5831], ["O", "4c", 0.0412, 0.25, 0.594], ["O", "4c", 0.2632, 0.25, 0.726], ["O", "8d", 0.2391, 0.5325, 0.0101]]}}, "values": {"volume_Å3_per_atom": 15.85, "density_g_per_cm3": 3.53, "formation_energy_eV_per_atom": -2.055, "band_gap_eV": 7.09, "least_direct_gap_eV": 7.09, "magnetic_order": "none"}, "measured": ["Measured at an unlisted temperature: a = 8.820 Å, b = 5.456 Å and c = 9.456 Å (Doklady Akademii Nauk SSSR 247, 1384, 1979; COD 1530212). The relaxed volume is 2.5% smaller. In the measured cell, the relaxed fractional coordinates put every atom within 0.12 Å of its measured place."], "notes_on_the_results": {"notes": ["Relaxed CsLiSO₄: space group Pnma, 28 atoms in the primitive cell, 15.85 Å³ per atom, 3.53 g/cm³", "Neighbours: Cs has 13 O at 3.16 to 3.74 Å and 2 Li at 3.61 Å [2 more O at 3.89 Å]. Li has 4 O (2 at 1.89 and 2 at 1.90 Å) [LiO₄ tetrahedron, angles 104 to 114°]. S has 4 O (1 at 1.46 and 3 at 1.47 Å). O1 has 1 S at 1.46 Å, 1 Li at 1.89 Å and 3 Cs (2 at 3.35 and 1 at 3.50 Å). O2 has 1 S at 1.47 Å, 1 Li at 1.89 Å and 4 Cs (2 at 3.30 and 2 at 3.69 Å). O3 has 1 S at 1.47 Å, 1 Li at 1.90 Å and 2 Cs at 3.16 and 3.18 Å. The shortest Cs–S distance is 3.77 Å.", "DFT ends in this structure both from the starting structure and from a learned potential's guess.", "Formation energy: −2.055 eV per atom, from bcc Cs (space group Im-3m), bcc Li (space group Im-3m), orthorhombic S₈ (space group Fddd) and O₂ molecules.", "Magnetism: no moments.", "r²SCAN had relaxed the crystal to 16.14 Å³ per atom.", "Band gap (HSEsol): 7.09 eV, direct, at Γ. On this structure r²SCAN's gap is 6.19 eV, and direct."]}, "run_times": {"this_calculation": ["The learned potential PET-MAD, first guess at the structure, which DFT may not use (28 atoms): 19 s on 4 vCPUs (Intel Xeon).", "r²SCAN single point, 4 runs (28 atoms): from 9 s (12 k-points) to 53 s (24 k-points, spin-polarised) on 4 vCPUs, summing to 1.8 min.", "r²SCAN single point (28 atoms, 90 k-points): 6 s on 16 vCPUs (AMD EPYC).", "r²SCAN relaxation, 2 runs (28 atoms): 52 s (16 k-points, 8 steps) and 57 s (24 k-points, 7 steps) on 4 vCPUs (AMD EPYC 9R45).", "HSEsol relaxation (28 atoms, 12 k-points, 9 steps): 7.1 min on 16 vCPUs (Intel Xeon).", "r²SCAN single point with band energies (28 atoms, 24 k-points, bands at 35 k-points): 13 s on 16 vCPUs (Intel Xeon).", "r²SCAN single point with band energies (28 atoms, 24 k-points, bands at 4 k-points): 26 s on 4 vCPUs (Intel Xeon).", "HSEsol single point (28 atoms, 18 k-points): 56 s on 16 vCPUs (AMD EPYC).", "Together these used 2.5 vCPU-hours."]}}